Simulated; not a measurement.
{"formula": "K3YF6", "space_group": "P2_1/c", "property": "the optical frequencies, with the atoms that move in each", "method": {"name": "lattice dynamics at Γ, starting from the crystal as relaxed in vdW-DF2", "program": "VASP 6.6.1", "run_in": "vdW-DF2", "as_run": ["VASP calculated the vibrations at Γ from displacements in vdW-DF2, for the relaxed crystal."], "in_general": "The harmonic frequencies at the zone centre of the primitive cell are calculated in the ground state's own method and magnetic order, for a metal or an insulator. They leave out the longitudinal shift, anharmonicity and the rest of the zone, so they can't show that a crystal is stable. Against 15 or more crystals' measurements, r²SCAN's and HSE06's highest frequency was typically 2 or 3% off, more if soft. Our DFT code gives the force constants, or VASP the forces on displaced atoms, from which our own scripts take them. The scripts impose the crystal's symmetry and the acoustic sum rule, and find the modes."}, "notes": ["VASP calculated the vibrations at Γ from displacements in vdW-DF2, for the relaxed crystal."], "values": {"lowest_optical_vibration_at_Γ_in_cm⁻¹": 39, "highest_vibration_at_Γ_without_the_longitudinal_shift_in_cm⁻¹": 441}, "structure": {"cell": {"a": 6.387, "b": 6.668, "c": 10.98, "beta": 124.21}, "sites": [["K", "2a", 0, 0, 0], ["K", "4e", 0.2241, 0.0556, 0.7434], ["Y", "2d", 0.5, 0, 0.5], ["F", "4e", 0.1683, 0.1784, 0.4486], ["F", "4e", 0.2529, 0.7302, 0.4232], ["F", "4e", 0.3966, 0.063, 0.2744]], "relaxed_in": "vdW-DF2", "starting_structure": "a calculated one from the Materials Project"}, "notes_on_the_results": {"notes": ["Optical vibrations at Γ in cm⁻¹, each with the element that has the largest share of its kinetic energy: 39 (50% F), 48 (55% F), 58 (61% F), 60 (78% F), 72 (83% F), 75 (36% K), 79 (66% K), 85 (44% K), 94 (63% K), 100 (67% F), 100 (57% F), 102 (59% F), 104 (86% K), 106 (63% K), 111 (49% F), 114 (52% K), 118 (61% K), 130 (46% F), 133 (62% K), 133 (68% F), 140 (69% K), 146 (48% K), 147 (80% K), 147 (65% K), 156 (48% F), 157 (52% F), 158 (59% F), 163 (48% K), 163 (42% K), 175 (42% K), 177 (68% K), 182 (52% F), 193 (75% F), 195 (72% F), 198 (88% F), 207 (57% F), 212 (99% F), 216 (88% F), 218 (59% F), 220 (99% F), 225 (92% F), 226 (61% F), 230 (53% F), 239 (99% F), 243 (74% F), 346 (100% F), 355 (100% F), 356 (100% F), 359 (76% F), 362 (75% F), 366 (75% F), 379 (73% F), 379 (99% F), 383 (74% F), 394 (70% F), 439 (100% F), 441 (100% F). In a polar crystal these are the transverse frequencies.", "Each element's frequency in cm⁻¹, if one of its atoms moved in every primitive cell, all in step, with the other atoms held, as a root mean square over sites and directions: K 138, Y 224 and F 248. The root mean square of all the frequencies at Γ, with the three acoustic ones as zero, is 218 cm⁻¹."]}, "run_times": {"this_calculation": ["VASP, vdW-DF2 forces in one displaced cell for Γ phonons, 36 runs (20 atoms, 24 k-points): 2.5 to 8.2 min each on 16 vCPUs, summing to 2.9 h."]}}